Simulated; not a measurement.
{"formula": "LiSm2OsO6", "space_group": "P2_1/c", "property": "relaxed structure and formation energy", "method": {"name": "r²SCAN", "program": "our DFT code", "known_error": "On compounds of trivalent lanthanides with 4f in the core in our tests, it missed measured volumes by 1.5% and five formation enthalpies by 0.1 eV per atom on average. Its competing phases and elements may have used any of our builds. Put on one zero, their energies agreed within 0.13 meV per atom in nine of ten, but about one magnetic run in fifty ended in another state."}, "notes": ["A learned potential took the relaxation's first steps, and DFT finished it. No distortion of lower symmetry was looked for, except any that an order of spins or orbitals brings, so the crystal may be unstable against one.", "The values with spin–orbit coupling rest on a further run, with no atom moved and the spins started along c. All the others leave it out.", "The hull is built from a list of measured and predicted phases of these elements, in the same method. Most of those were relaxed by a learned potential and then loosely by DFT, which in a few left the potential's cell as it was.", "A label such as O1 counts that element's sites, in the structure's order.", "The formation energy is relative to bcc Li, rhombohedral Sm, hcp Os and O₂ molecules.", "Our list of phases has no other structure of this formula, so none was compared.", "Sm is calculated as trivalent, with its 4f electrons held in the core, so their moment and levels are left out. Its PAW file is pslibrary's, regenerated with an added f projector that was set by agreement with VASP.", "Holding 4f in the core leaves false steps in formation energy from one lanthanide to the next. In our tests against measurement, and relative to La₂O₃, the sesquioxides in plain r²SCAN are bound too weakly by 0.4 eV for each Pr, 0.25 for Nd and 0.1 for Sm, and too strongly by up to 0.1 for Tb to Er and 0.2 for Tm. Gd's and Lu's, with 4f in the valence, are 0.15 and 0.2 too weak on that scale. The steps are smaller in alloys. The energy above the hull mostly cancels these steps. A frozen 4f shell overstates the lanthanides' contraction. In our r²SCAN tests against measured cells, insulators' volumes were typically 2% too large with Pr or Nd and 1 to 2% too small with Dy to Tm, against 0.5% too large with Y, La or Lu. Sm's empty 4f level may really lie below the conduction band, and narrow the gap.", "A non-collinear magnetic order, of which none was calculated, may be lower.", "Its gap is called direct or indirect in the zone of the magnetic cell, which is twice as large as the crystal's primitive cell and folds its bands.", "With spin–orbit coupling a gap in r²SCAN is usually too narrow, so it needn't be nearer the real one than the gap without.", "Its values with spin–orbit coupling are our DFT code's without it, plus the changes that VASP finds in r²SCAN, since our DFT code can't add it with our PAW files that hold 4f electrons in the core.", "The magnetic orders were compared without spin–orbit coupling, which is strong on Os, and can change which is lowest.", "r²SCAN can choose the wrong magnetic order, or give one to a crystal that really has none."], "caution": "Some of these results are doubtful; see the notes after them.", "values": {"formation_energy_eV_per_atom": -2.706, "energy_above_hull_meV_per_atom": 0, "band_gap_eV": 1.21, "gap_is_direct": true, "least_direct_gap_eV": 1.21, "density_g_per_cm3": 8.33, "volume_Å3_per_atom": 11.84, "magnetic_order_without_4f_moments": "antiferromagnetic", "kind_of_order_is_decided_in_this_method": true, "net_moment_without_4f_moments_μB_per_formula_unit": 0.0, "formation_energy_with_spin_orbit_eV_per_atom": -2.697, "band_gap_with_spin_orbit_eV": 1.08, "dimensions_of_bonding": 3, "is_polar": false, "nearest_neighbours_Å": {"Os–O": 1.96, "Li–O": 2.05, "Sm–O": 2.31}, "neighbours": {"Li": "6 O (2 at 2.05 and 4 at 2.15 Å) [LiO₆ octahedron, angles 87 to 93°]", "Sm": "8 O at 2.31 to 2.70 Å [1 more O at 3.21 Å]", "Os": "6 O (2 at 1.96 and 4 at 1.97 Å) [OsO₆ octahedron]", "O1": "1 Os at 1.97 Å, 1 Li at 2.15 Å and 3 Sm (1 at 2.35, 1 at 2.56 and 1 at 2.64 Å)", "O2": "1 Os at 1.97 Å, 1 Li at 2.15 Å and 3 Sm (1 at 2.37, 1 at 2.54 and 1 at 2.70 Å)", "O3": "1 Os at 1.96 Å, 1 Li at 2.05 Å and 2 Sm at 2.31 and 2.35 Å"}, "shortest_distances_of_other_pairs_Å": {"Li–Sm": 3.11, "Sm–Os": 3.12, "Sm–Sm": 3.8, "Li–Os": 3.83}, "lowest_mixture_of_other_formulas": [{"formula": "Sm3OsO7", "space_group": "Pna2_1", "share_of_atoms": 0.733, "formation_energy_eV_per_atom": -2.999}, {"formula": "Li3OsO4", "space_group": "P-1", "share_of_atoms": 0.267, "formation_energy_eV_per_atom": -1.806, "structure_is_from": "our own calculations"}], "energy_above_that_mixture_meV_per_atom": -25}, "structure": {"cell": {"a": 5.367, "b": 5.762, "c": 9.295, "beta": 124.53}, "sites": [["Li", "2a", 0, 0, 0], ["Sm", "4e", 0.2301, 0.0739, 0.7487], ["Os", "2d", 0.5, 0, 0.5], ["O", "4e", 0.1505, 0.1835, 0.4499], ["O", "4e", 0.2669, 0.7097, 0.4442], ["O", "4e", 0.3598, 0.0347, 0.2552]], "relaxed_in": "r²SCAN", "before_relaxation": {"source": "a calculated one from the Materials Project", "space_group": "P2_1/c", "cell": {"a": 5.417, "b": 5.824, "c": 9.394, "beta": 124.47}, "sites": [["Li", "2a", 0, 0, 0], ["Sm", "4e", 0.2289, 0.0749, 0.7483], ["Os", "2d", 0.5, 0, 0.5], ["O", "4e", 0.148, 0.1828, 0.4483], ["O", "4e", 0.2654, 0.7091, 0.4413], ["O", "4e", 0.3655, 0.0381, 0.2561]]}}, "notes_on_the_results": {"notes": ["Through its 6 O, Li shares faces with 2 Sm, edges with 4 Sm, and corners with 2 Sm and 6 Os. Through its 8 O, Sm shares faces with 1 Li and 1 Os, edges with 2 Li, 4 Sm and 2 Os, and corners with 1 Li, 6 Sm and 1 Os. Through its 6 O, Os shares faces with 2 Sm, edges with 4 Sm, and corners with 6 Li and 2 Sm.", "The relaxed crystal is itself among the listed phases, one from the Materials Project, and the Materials Project or the COD lists a sample in its space group.", "In VASP's r²SCAN, the gap with spin–orbit coupling is 1.13 eV, against 1.26 eV without it. Its band edges weren't searched for again with spin–orbit coupling, so its gap with that may be too wide.", "Without a U, the gap in r²SCAN of a compound with moments on an open d shell can be several times too narrow."]}, "run_times": {"relaxation_and_ground_state": ["The learned potential PET-OMat, first guess at the structure, which DFT may not use (20 atoms): 10 s on 4 vCPUs (AMD EPYC).", "Our DFT code, r²SCAN single point, 2 runs (20 atoms): 13 s (72 k-points, light settings) and 17 s (36 k-points, spin-polarised) on 4 vCPUs (AMD EPYC).", "Our DFT code, r²SCAN single point, 14 runs (spin-polarised): from 8 s (20 atoms, 72 k-points, light settings) to 56 s (40 atoms, 96 k-points) on 16 vCPUs (AMD EPYC), summing to 4.4 min.", "Our DFT code, r²SCAN relaxation (20 atoms, 72 k-points, spin-polarised, 5 steps): 15 s on 16 vCPUs (AMD EPYC).", "Our DFT code, r²SCAN single point with band energies, 3 runs (40 atoms, 96 k-points, spin-polarised): from 58 s (bands at 17 k-points) to 1.9 min (bands at 115 k-points) on 16 vCPUs (AMD EPYC), summing to 4.0 min."]}}